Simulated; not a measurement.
{"formula": "ZnCr2O4", "space_group": "Fd-3m", "property": "infrared spectrum", "method": {"name": "r²SCAN+U (U = 1 eV on Cr), from the harmonic vibrations at Γ and the Born charges, with those charges from Berry phases, and with the electronic permittivity in HSE06", "program": "dft", "known_error": "In our tests of r²SCAN on 200 measured infrared and Raman lines of 41 crystals, half of the frequencies were within 1.6% and nine in ten within 7%, soft ones worst, but no intensity was compared with a measurement; none of those tests was on a magnet."}, "notes": ["By symmetry, the optical modes are A1g + Eg + 3T2g, seen in Raman spectra alone; 4T1u, seen in infrared spectra alone; and 2A2u + 2Eu + T1g + 2T2u, seen in neither.", "The magnetic order has less symmetry than the atoms, and the modes are averaged over its domains, so any splitting that it causes is left out.", "The lines are at their harmonic, transverse frequencies. Stability away from Γ wasn't calculated. Intensities are areas, averaged over directions and for a mole of the formula as it's written. A relative one has the largest as 100, and is null where symmetry forbids the line. Only the main shares of the kinetic energy are given. A line with no motion named may still stretch bonds.", "The remaining notes are on the crystal's structure and ground state.", "In our tests on oxides, the gap in r²SCAN with a U missed measured ones by 0.5 eV on average, and was about as often too wide as too narrow.", "r²SCAN+U can choose the wrong magnetic order, or give one to a crystal that really has none."], "caution": "Some of these results are doubtful; see the notes after them.", "structure": {"origin_choice": 2, "cell": {"a": 8.33}, "sites": [["Zn", "8a", 0.125, 0.125, 0.125], ["Cr", "16d", 0.5, 0.5, 0.5], ["O", "32e", 0.2611, 0.2611, 0.2611]], "relaxed_in": "r²SCAN+U (U = 1 eV on Cr)", "starting_structure": "a measured one from the Crystallography Open Database"}, "values": {"infrared_active_lines": 4, "strongest_line_cm-1": 488, "its_intensity_km_per_mol": 3195, "total_intensity_km_per_mol": 4425, "highest_polar_longitudinal_frequency_cm-1": 716, "lines": [{"frequency_cm-1": 183, "symmetry": "T2g", "relative_intensity": null, "raman_active": true, "kinetic_energy": "Zn 95%"}, {"frequency_cm-1": 185, "symmetry": "T1u", "relative_intensity": 3, "raman_active": false, "kinetic_energy": "Zn 57%, Cr 29%"}, {"frequency_cm-1": 208, "symmetry": "T2u", "relative_intensity": null, "raman_active": false, "kinetic_energy": "Cr 79%, O 21%"}, {"frequency_cm-1": 311, "symmetry": "Eu", "relative_intensity": null, "raman_active": false, "kinetic_energy": "Cr 97%"}, {"frequency_cm-1": 364, "symmetry": "T1u", "relative_intensity": 7, "raman_active": false, "kinetic_energy": "Cr 71%"}, {"frequency_cm-1": 434, "symmetry": "T1g", "relative_intensity": null, "raman_active": false, "kinetic_energy": "O 100%", "motion": "stretches Cr–O"}, {"frequency_cm-1": 454, "symmetry": "Eg", "relative_intensity": null, "raman_active": true, "kinetic_energy": "O 100%", "motion": "stretches Cr–O"}, {"frequency_cm-1": 457, "symmetry": "A2u", "relative_intensity": null, "raman_active": false, "kinetic_energy": "Cr 93%"}, {"frequency_cm-1": 463, "symmetry": "T2u", "relative_intensity": null, "raman_active": false, "kinetic_energy": "O 79%, Cr 21%", "motion": "stretches Cr–O"}, {"frequency_cm-1": 488, "symmetry": "T1u", "relative_intensity": 100, "raman_active": false, "kinetic_energy": "O 67%, Cr 33%", "motion": "stretches Cr–O"}, {"frequency_cm-1": 491, "symmetry": "Eu", "relative_intensity": null, "raman_active": false, "kinetic_energy": "O 97%", "motion": "stretches Cr–O"}, {"frequency_cm-1": 507, "symmetry": "T2g", "relative_intensity": null, "raman_active": true, "kinetic_energy": "O 96%"}, {"frequency_cm-1": 604, "symmetry": "T2g", "relative_intensity": null, "raman_active": true, "kinetic_energy": "O 99%"}, {"frequency_cm-1": 608, "symmetry": "T1u", "relative_intensity": 29, "raman_active": false, "kinetic_energy": "O 77%, Cr 22%", "motion": "stretches Cr–O and Zn–O"}, {"frequency_cm-1": 654, "symmetry": "A2u", "relative_intensity": null, "raman_active": false, "kinetic_energy": "O 93%", "motion": "stretches Cr–O and Zn–O"}, {"frequency_cm-1": 687, "symmetry": "A1g", "relative_intensity": null, "raman_active": true, "kinetic_energy": "O 100%", "motion": "stretches Zn–O and Cr–O"}]}, "measured": ["The measured highest Raman-active phonon that isn't an LO mode is 688 cm⁻¹, at room temperature, by Raman scattering, on a single crystal (Kant et al., Physical Review B, 2009).", "A measured frequency includes anharmonicity, which a harmonic one leaves out, and a mode that the measurement doesn't see can lie higher."], "ground_state": {"method": "r²SCAN+U", "program": "dft", "energy_above_hull_meV_per_atom": 0, "magnetic_order": "antiferromagnetic"}, "notes_on_the_results": {"notes": ["The field's k-mesh was a little too coarse. So HSE06's response is corrected by half of the change that PBEsol+U shows from that mesh to a converged one, since HSE06's electronic permittivity changed by about that share in our tests. Uncorrected, the mean electronic permittivity is 4.32. In our tests HSE06's electronic permittivity was 5% below the measured one in MnO, and 7 to 25% below PBEsol+U's in four oxides.", "The measured lines, matched by symmetry and order, are as quoted by Fennie and Rabe (arXiv:cond-mat/0602503) and as quoted by Fennie and Rabe (arXiv:cond-mat/0602503; at 13 K).", "The Born charges, as means over directions and each element's atoms, are 2.31 for Zn, 2.97 for Cr and −2.06 for O. A flat surface's strongest phonon polariton, at which the permittivity is −1, lies at 689 cm⁻¹.", "The remaining notes are on the crystal's structure and ground state.", "In its magnetic order, a distortion strains the crystal by up to 0.2%, which is averaged out in the structure that is given."]}, "run_times": {"this_property": ["r²SCAN+U finite-difference Γ-point phonons with their ground state (28 atoms, 36 k-points, spin-polarised): 18 min on 16 vCPUs (Intel Xeon).", "r²SCAN+U single point with Berry-phase polarisation (28 atoms, 48 k-points, spin-polarised): 2.2 min on 4 vCPUs (AMD EPYC).", "r²SCAN+U single point with Berry-phase polarisation, 11 runs (28 atoms, 48 k-points, spin-polarised): 72 s to 2.1 min each on 16 vCPUs (AMD EPYC), summing to 17 min.", "HSE06 single point (28 atoms, 8 k-points, spin-polarised): 3.0 min on 16 vCPUs (Intel Xeon).", "HSE06 DFPT permittivity and Born charges with their ground state (28 atoms, 8 k-points, spin-polarised): 12 min on 16 vCPUs (AMD EPYC).", "PBEsol+U single point, 2 runs (28 atoms, spin-polarised): 34 s (36 k-points) and 2.2 min (150 k-points) on 4 vCPUs (Intel Xeon).", "PBEsol+U single point with band energies, 3 runs (28 atoms, 150 k-points, spin-polarised): from 43 s (bands at 19 k-points) to 50 s (bands at 34 k-points) on 16 vCPUs, summing to 2.3 min.", "PBEsol+U DFPT permittivity and Born charges with their ground state (28 atoms, 8 k-points, spin-polarised): 2.1 min on 4 vCPUs (AMD EPYC).", "PBEsol+U DFPT permittivity and Born charges with their ground state (28 atoms, 64 k-points, spin-polarised): 4.0 min on 16 vCPUs (AMD EPYC).", "Together these used 16 vCPU-hours."]}}